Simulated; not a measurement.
{"series": "P adatoms on faces of Mo", "what_changes": "the face", "about": "These values are gathered from the members' own records, and the series may have further members that aren't given here. A pair of members is compared in the methods that have both. The methods disagree on it if two put it in opposite orders, each by more than any stated margin, and it's otherwise too close to tell if one is within that margin. Signs are counted likewise. A percentage is null where the mean size is within the margin. Agreement between methods doesn't show that they're right.", "quantities": [{"quantity": "barrier for hopping, in the easiest direction, in eV", "methods_and_checks": ["Plane-wave PAW in the DFT code. Sites and paths were searched on a learned potential that was corrected to each member's first method, and were converged in every semilocal one, while any hybrid's values are single points. A barrier for hopping is the highest saddle on the lowest route that was found from the adatom's lowest site to a copy of it, less that site's energy. On flat faces, mostly of metals, r²SCAN+rVV10's barriers have a median error of 26% against 87 measurements, which misses our mark of 20%."], "members": [{"member": "Mo(100)", "note": "Its own record lists a doubt.", "PBEsol": 1.698, "r²SCAN+rVV10": 1.807, "RPBE": 1.658}, {"member": "Mo(110)", "r²SCAN+rVV10": 0.866, "PBEsol": 0.845, "RPBE": 0.775}, {"member": "Mo(211)", "note": "Its own record lists a doubt.", "r²SCAN+rVV10": 0.625, "PBEsol": 0.58, "RPBE": 0.534}], "agreement": {"margin": 0.02, "all methods": {"on_each_member's_sign": {"agree": 3, "disagree": 0}, "on_each_pair's_order": {"agree": 3, "disagree": 0}}, "r²SCAN+rVV10 against PBEsol": {"on_each_member's_sign": {"agree": 3, "disagree": 0}, "on_each_pair's_order": {"agree": 3, "disagree": 0}, "mean_difference": 0.0583, "mean_absolute_difference_as_percent_of_the_mean_size": 5.6, "mean_absolute_difference_in_changes_between_members_as_percent_of_their_mean_size": 7.9}, "RPBE against PBEsol": {"on_each_member's_sign": {"agree": 3, "disagree": 0}, "on_each_pair's_order": {"agree": 3, "disagree": 0}, "mean_difference": -0.052, "mean_absolute_difference_as_percent_of_the_mean_size": 5.0, "mean_absolute_difference_in_changes_between_members_as_percent_of_their_mean_size": 2.7}}}, {"quantity": "adsorption energy, in eV", "methods_and_checks": ["Plane-wave PAW in the DFT code. Sites and paths were searched on a learned potential that was corrected to each member's first method, and were converged in every semilocal one, while any hybrid's values are single points. An adsorption energy is from the clean slab and the free atom, and is negative where the atom binds. Against 26 measured adsorption energies of metal atoms, nearly all on metals, r²SCAN+rVV10's median error is 26% (0.53 eV; always guessing the measured median gives 15%), and it binds too strongly in 21. That misses our mark of 10%."], "members": [{"member": "Mo(100)", "note": "Its own record lists a doubt.", "PBEsol": -7.41, "r²SCAN+rVV10": -7.013, "RPBE": -6.36}, {"member": "Mo(110)", "r²SCAN+rVV10": -6.004, "PBEsol": -6.221, "RPBE": -5.375}, {"member": "Mo(211)", "note": "Its own record lists a doubt.", "r²SCAN+rVV10": -6.141, "PBEsol": -6.417, "RPBE": -5.444}], "agreement": {"margin": 0.02, "all methods": {"on_each_member's_sign": {"agree": 3, "disagree": 0}, "on_each_pair's_order": {"agree": 3, "disagree": 0}}, "r²SCAN+rVV10 against PBEsol": {"on_each_member's_sign": {"agree": 3, "disagree": 0}, "on_each_pair's_order": {"agree": 3, "disagree": 0}, "mean_difference": 0.297, "mean_absolute_difference_as_percent_of_the_mean_size": 4.4, "mean_absolute_difference_in_changes_between_members_as_percent_of_their_mean_size": 15.1}, "RPBE against PBEsol": {"on_each_member's_sign": {"agree": 3, "disagree": 0}, "on_each_pair's_order": {"agree": 3, "disagree": 0}, "mean_difference": 0.956, "mean_absolute_difference_as_percent_of_the_mean_size": 14.3, "mean_absolute_difference_in_changes_between_members_as_percent_of_their_mean_size": 17.2}}}]}